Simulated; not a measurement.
{"formula": "Rb2Li2SiO4", "space_group": "P-1", "property": "point defect", "of": {"defect": "Mg on Li's site", "site": ["Li", "2i", 0.4287, 0.1857, 0.4387]}, "method": {"name": "r²SCAN supercell at one k-point, searched from several starting structures in PBEsol, corrected for its size, and set against HSE06's band edges", "program": "VASP 6.6.1, with our DFT code for the band edges and the permittivity, and pydefect 0.10.1 for the correction"}, "notes": ["Charges from +1 to −1 were calculated, in a supercell of 72 atoms whose images lie 10.3 Å apart. There, at one mean-value k-point, away from Γ, VASP relaxed twelve defect structures with PBEsol, and then, with r²SCAN, the best at each charge that the defect held. A relaxation stops, often at its first step in the second functional, once it is predicted to gain under 4 meV more in the first or 8 meV in the second, and that gain is counted. One that runs out of steps may have up to 50 meV left. The size correction (after Kumagai and Oba) uses a static permittivity of 7.0 to 9.9 by axis. Of two sites it is on the one that is lowest at a charge of +1, by 0.00 eV in PBEsol. Its other charges were started only there, and on another site its levels may differ.", "The remaining notes are on the crystal's structure and ground state.", "The gap in r²SCAN is typically 20 to 30% too narrow, by our tests."], "caution": "Some of these results are doubtful; see the notes after them.", "values": {"host_band_gap_eV": 5.73, "stable_charges": [1, 0], "further_charges_may_be_stable": true, "transition_levels": [{"charges": "+1/0", "above_valence_band_eV": null, "below_conduction_band_eV": null}], "formation_energy_with_fermi_level_at_valence_band_top_eV": {"+1": -2.71, "0": null, "-1": 8.45}, "formation_energy_with_fermi_level_in_mid_gap_eV": 0.15, "growth_for_these_energies": {"favours_the_defect": "most", "chemical_potentials_from_elements_at_0_K_eV": {"Mg": -1.05, "Li": -0.73}, "in_equilibrium_with": ["elemental Rb", "solid RbLi₇Si₂O₈ from the Materials Project", "solid Rb₂MgSiO₄ from our own calculations"]}, "unpaired_electrons": {"+1": 0, "0": 1}}, "structure": {"cell": {"a": 5.458, "b": 5.634, "c": 8.672, "alpha": 83.65, "beta": 74.92, "gamma": 85.94}, "sites": [["Rb", "2i", 0.025, 0.1521, 0.2651], ["Rb", "2i", 0.2911, 0.7256, 0.0205], ["Li", "2i", 0.1971, 0.593, 0.4197], ["Li", "2i", 0.4287, 0.1857, 0.4387], ["Si", "2i", 0.3535, 0.3137, 0.72], ["O", "2i", 0.1398, 0.3581, 0.6128], ["O", "2i", 0.2298, 0.2057, 0.9023], ["O", "2i", 0.4196, 0.8663, 0.3807], ["O", "2i", 0.4994, 0.5598, 0.7191]], "relaxed_in": "r²SCAN", "starting_structure": "a calculated one from the Materials Project"}, "ground_state": {"method": "r²SCAN", "program": "our DFT code", "energy_above_hull_meV_per_atom": 0, "magnetic_order": "none"}, "notes_on_the_results": {"notes": ["Aligned by the mean electrostatic potential, HSE06's valence-band top lies 0.81 eV below r²SCAN's, and its conduction-band bottom 0.14 eV above r²SCAN's, whose gap is 4.78 eV with the supercell's settings. Unless it is said below, a deep level stays put while those edges move, so its depth changes by that edge's shift.", "It isn't known whether the defect can turn negative.", "At a charge of +1, it has 4 O at 1.88 to 2.01 Å, where Li had 4 O at 1.86 to 2.14 Å. At a charge of 0 the defect has the localised electron. 28% of its orbital is on one Rb, with 18% on another Rb, 15% on one Mg and 16% in all on two O, up to 4.7 Å away. The first Rb's 9 bonds to O, of 2.99 to 3.46 Å, change by between −0.09 and +0.22 Å.", "The following capture's numbers are only for information, and aren't settled, since the energy of one of its two charges isn't. At a charge of 0 the defect can capture a hole from the valence-band top, which frees 4.52 eV. The atoms then move, by 6.1 amu^½ Å in mass-weighted distance, and give 1.59 eV to phonons, so the emission peaks at 2.93 eV. Of that relaxation, 0.46 eV is the correction for the cell's size, mostly for the ions' polarisation beyond it. The motion and its forces are only those within the cell. By the forces that set off that motion, the phonons' mean energy is 55 meV, and so the Huang–Rhys factor is 29. That makes the band 0.69 eV wide at half its height in the cold, and 0.78 eV at 300 K. The two states' parabolas cross 1.3 eV up, which is the classical barrier to capture without light. Any error in HSE06's gap passes into these energies.", "At a charge of 0 the electron is loosely trapped. In our tests such ones came out up to 1.1 eV deeper than in HSE06, so that charge's energy and levels aren't settled.", "These numbers aren't settled, and are only for information. With the Fermi level at the valence-band top, the formation energy came out at 1.81 eV at a charge of 0. A localised carrier's energy is from an orbital of the distorted cell without it, and moves with its band edge from r²SCAN to HSE06. Counted from the valence-band top, the runs put the level (+1/0) at 4.52 eV.", "O₂ is taken as no richer than at 1000 K and 1 bar, and all else is at 0 K. With the Fermi level less than 2.71 eV above the valence-band top its energy is below zero, so it would form until it had pushed the Fermi level back.", "Only the nearest neighbours are listed, so longer bonds may be left out. HSE06 often makes so wide a gap too narrow, by a few tenths of an eV or, in the widest, by over 2 eV, so levels may lie further from one edge or both than is given, and one just inside the true gap may be missed. The edges' error also passes into the formation energies of charged states, and of those with a shallow or localised carrier."], "on_the_method": {"known_error": "Twenty donors' levels were 0.15 eV from measured ones on average, but the seven deeper than 0.1 eV were 0.4 off and the worst 1.4; formation energies were 0.5 eV off for Schottky and Frenkel pairs, nearly all in halides, and a like calculation of neutral oxygen vacancies was 0.8 eV off."}}, "run_times": {"this_property": ["Our DFT code, r²SCAN single point (18 atoms, 36 k-points): 9 s on 4 vCPUs (Intel Xeon).", "Our DFT code, HSE06 single point with band energies (18 atoms, 24 k-points, bands at 1 k-point): 49 s on 16 vCPUs (AMD EPYC).", "Our DFT code, r²SCAN single point with band energies (18 atoms, 84 k-points, bands at 4 k-points): 8 s on 16 vCPUs (Intel Xeon).", "Our DFT code, r²SCAN DFPT Γ-point phonons, permittivity and Born charges with their ground state (18 atoms, 36 k-points, further k-points of its own for the field's response): 1.7 min on 4 vCPUs (Intel Xeon 6975P-C).", "pydefect, finite-size charge corrections, 19 runs: 2 to 4 s each on 4 vCPUs, summing to 51 s.", "Its runs, timed or not, include those on the perfect crystal, and any on an element, but not those behind its hull of competing phases."]}}